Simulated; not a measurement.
{"formula": "C9H16O5Si2", "space_group": "C2/c", "property": "Bader charges", "method": {"name": "r²SCAN+rVV10, with Bader's analysis of the density", "program": "our DFT code", "known_error": "In our tests on over 100 crystals, our DFT code's and VASP's mean charges of an element differed by 0.01 e in the median, and by about 0.3 e at most, in perchlorates, where our DFT code's match a calculation with all the electrons."}, "notes": ["Sites are numbered by element in the order of the structure's list, and are given only where an element's atoms differ by 0.05 e or more.", "A Bader charge is not an oxidation state: in a salt it's usually smaller, and in an alloy it also counts how the atoms share the space.", "Our own script averages the atoms' charges, and gives any maximum of the density on a bond between two like atoms of a non-metal or metalloid to those atoms.", "The remaining notes are on the crystal's structure and ground state.", "In a crystal of molecules, the gap in r²SCAN+rVV10 was typically 35 to 45% narrower than by G₀W₀ in our tests."], "structure": {"cell": {"a": 9.901, "b": 7.649, "c": 14.864, "beta": 103.91}, "sites": [["H", "8f", 0.0666, 0.0759, 0.4441], ["H", "8f", 0.0463, 0.4474, 0.4355], ["H", "8f", 0.0729, 0.3129, 0.222], ["H", "8f", 0.1059, 0.0908, 0.1221], ["H", "8f", 0.1892, 0.429, 0.9984], ["H", "8f", 0.2064, 0.4382, 0.4036], ["H", "8f", 0.2337, 0.0174, 0.2476], ["H", "8f", 0.267, 0.092, 0.3634], ["Si", "8f", 0.0799, 0.2876, 0.852], ["C", "4e", 0, 0.2374, 0.25], ["C", "8f", 0.0065, 0.0264, 0.1182], ["C", "8f", 0.0495, 0.0688, 0.2983], ["C", "8f", 0.1363, 0.4748, 0.9293], ["C", "8f", 0.1983, 0.0094, 0.3116], ["O", "4e", 0, 0.6399, 0.25], ["O", "8f", 0.0252, 0.1585, 0.6081], ["O", "8f", 0.2153, 0.168, 0.845]], "relaxed_in": "r²SCAN+rVV10", "starting_structure": "a measured one from the Crystallography Open Database"}, "values": {"mean_charges_e": {"H": 0.05, "Si": 3.23, "C": 0.01, "O": -1.47}, "charges_of_unlike_sites_e": {"C1": -0.07, "C2": 0.49, "C3": -0.05, "C4": -0.85, "C5": 0.5, "O1": -1.7, "O2": -1.41, "O3": -1.41}, "mean_basin_volumes_Å3": {"H": 6.4, "Si": 3.2, "C": 9.1, "O": 16.0}}, "ground_state": {"method": "r²SCAN+rVV10", "program": "our DFT code", "energy_above_hull_meV_per_atom": 229, "magnetic_order": "none"}, "notes_on_the_results": {"notes": ["The remaining notes are on the crystal's structure and ground state.", "Its volume ends 9% smaller than in the measured structure from which it began. The calculation leaves out thermal and zero-point expansion."]}, "run_times": {"this_property": ["Our DFT code, r²SCAN+rVV10 single point with Bader charges (64 atoms, 75 k-points): 34 s on 16 vCPUs (AMD EPYC)."]}}